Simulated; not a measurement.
{"formula": "ZrIn", "space_group": "I4_1/amd", "property": "plasma frequency and Fermi velocity", "method": {"name": "r²SCAN", "program": "The DFT code and BoltzTraP2 26.3.1", "known_error": "In our tests on 28 metals, its plasma frequencies missed the measured ones by 13% in the median and were mostly too high, most of all in the magnets Fe and FeSn, at 1.7 and 2.6 times the measured."}, "notes": ["BoltzTraP2 interpolated the bands from 210 irreducible k-points. The sums over the Fermi surface are at 300 K, without spin–orbit coupling. The plasma frequency is Drude's, unscreened. All electrons are taken to have one mean free path λ, which isn't calculated. Correlations that make electrons heavier are left out."], "caution": "The crystal's structure or ground state is in some doubt; see the notes after the results.", "values": {"plasma_frequency_eV": 2.68, "rms_fermi_velocity_1e5_m_per_s": 4.02, "resistivity_times_mean_free_path_1e-16_ohm_m2": 29.8, "lowest_plasma_frequency_eV": 2.42, "highest_plasma_frequency_eV": 3.13, "resistivity_times_mean_free_path_along_best_axis_1e-16_ohm_m2": 22.4, "resistivity_times_mean_free_path_along_worst_axis_1e-16_ohm_m2": 35.7}, "structure": {"origin_choice": 2, "cell": {"a": 4.256, "c": 9.925}, "sites": [["Zr", "4a", 0, 0.75, 0.125], ["In", "4b", 0, 0.25, 0.375]], "relaxed_in": "r²SCAN", "starting_structure": "a calculated one from the Alexandria database"}, "ground_state": {"method": "r²SCAN", "program": "dft", "energy_above_hull_meV_per_atom": 43, "magnetic_order": "none"}, "notes_on_the_results": {"notes": ["The plasma frequency is 2.42 eV in the ab plane and 3.13 along c, with a root mean square of 2.68. On their own k-mesh, these sums have 0.38 states per eV and atom at the Fermi level.", "The resistivity times λ is 35.7 × 10⁻¹⁶ Ω m² in the ab plane and 22.4 along c, with a harmonic mean of 29.8.", "The remaining notes are on the crystal's structure and ground state.", "The crystal lies 43 meV per atom above another structure of this formula, one from the Materials Project in space group P4/mmm."]}, "run_times": {"this_property": ["r²SCAN single point with band energies, 3 runs (4 atoms, 512 k-points): from 9 s (bands at 89 k-points) to 16 s (bands at 320 k-points) on 4 vCPUs (AMD EPYC), summing to 35 s.", "BoltzTraP2, band interpolation and Boltzmann transport, 2 runs (4 atoms, 6 bands): 5 s (89 irreducible k-points) and 6 s (210 irreducible k-points) on 4 vCPUs (AMD EPYC).", "Together these used 3.1 vCPU-minutes."]}}